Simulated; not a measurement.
{"formula": "SnGe3O8", "space_group": "Immm", "property": "Seebeck coefficient against doping and temperature", "of": {"carriers": "holes"}, "method": {"name": "Boltzmann equation at a constant relaxation time, on r²SCAN's bands with spin–orbit coupling", "program": "The DFT code and BoltzTraP2 26.3.1"}, "notes": ["BoltzTraP2 interpolated the bands from 122 k-points that symmetry leaves distinct, and misses further points near the edges by about 1 meV.", "Each mass is that of one parabolic band with as many holes and the same conductivity or Seebeck coefficient.", "The values without an axis are for grains of all orientations side by side.", "While one sign of carrier conducts, the coefficient depends on how the relaxation time changes with energy, and not on its length. The second set of values has scattering in proportion to the density of states, which in doped crystals missed measurements by more, nearly always falling short, and sometimes had the wrong sign.", "The highest power factor is sought among the dopings of 10¹⁷ to 10²¹ per cm³ that give the coefficient the carriers' own sign, and leave the Fermi level within 0.5 eV of the gap.", "Doping only moves the Fermi level in the static crystal's bands, which is crude at 10²¹ per cm³. Phonon drag and polarons are left out, and whether the crystal can be so doped or so heated isn't calculated.", "The remaining notes are on the crystal's structure and ground state.", "The gap of an oxide of Zn, Cd, In or tetravalent Sn in r²SCAN is often half the real one."], "caution": "Some of these results are doubtful; see the notes after them.", "structure": {"cell": {"a": 5.914, "b": 6.322, "c": 6.424}, "sites": [["Sn", "2a", 0, 0, 0], ["Ge", "2b", 0, 0.5, 0.5], ["Ge", "4f", 0.2527, 0.5, 0], ["O", "4i", 0, 0, 0.3144], ["O", "4j", 0.5, 0, 0.3107], ["O", "8n", 0.2667, 0.1998, 0]], "relaxed_in": "r²SCAN", "starting_structure": "an ordered model of a disordered alloy, made by putting other elements into a structure from the Materials Project or the Crystallography Open Database and relaxing it with the learned potential PET-OMat"}, "values": {"net_doping_per_cm3": [1e+18, 1e+19, 1e+20, 1e+21], "seebeck_coefficient_microvolt_per_K": {"300 K": [538, 341, 159, 47], "600 K": [633, 435, 243, 93], "900 K": [692, 494, 300, 131]}, "seebeck_coefficient_with_scattering_by_density_of_states_microvolt_per_K": {"300 K": [483, 288, 114, 18], "600 K": [574, 376, 187, 43], "900 K": [627, 429, 235, 70]}, "seebeck_coefficient_by_axis_microvolt_per_K": {"a": {"300 K": [538, 341, 159, 51], "600 K": [636, 438, 247, 102], "900 K": [700, 502, 308, 143]}, "b": {"300 K": [537, 341, 158, 45], "600 K": [631, 433, 241, 88], "900 K": [688, 490, 295, 125]}, "c": {"300 K": [538, 342, 160, 47], "600 K": [633, 435, 243, 91], "900 K": [691, 493, 298, 129]}}, "conductivity_over_relaxation_time_1e18_per_ohm_m_s": {"300 K": [0.019, 0.19, 1.9, 15], "600 K": [0.018, 0.18, 1.7, 15], "900 K": [0.016, 0.16, 1.6, 14]}, "conductivity_over_relaxation_time_by_axis_1e18_per_ohm_m_s": {"a": {"300 K": [0.014, 0.14, 1.4, 12], "600 K": [0.013, 0.13, 1.3, 12], "900 K": [0.012, 0.12, 1.2, 11]}, "b": {"300 K": [0.022, 0.21, 2.1, 17], "600 K": [0.02, 0.2, 1.9, 16], "900 K": [0.018, 0.18, 1.7, 15]}, "c": {"300 K": [0.022, 0.22, 2.1, 18], "600 K": [0.02, 0.2, 2.0, 17], "900 K": [0.018, 0.18, 1.8, 16]}}, "fermi_level_below_the_valence_band_top_eV": {"300 K": [-0.1, -0.04, 0.04, 0.22], "600 K": [-0.25, -0.13, 0.0, 0.21], "900 K": [-0.43, -0.25, -0.06, 0.18]}, "conductivity_mass_in_electron_masses": {"300 K": [1.5, 1.5, 1.5, 1.8], "600 K": [1.6, 1.6, 1.6, 1.9], "900 K": [1.7, 1.7, 1.8, 2.0]}, "seebeck_mass_in_electron_masses": {"300 K": [1.4, 1.4, 1.4, 1.6], "600 K": [1.5, 1.5, 1.5, 1.6], "900 K": [1.6, 1.6, 1.6, 1.7]}, "highest_power_factor_over_relaxation_time_1e10_W_per_m_K2_s": {"300 K": 4.8, "600 K": 13, "900 K": 24}, "doping_at_that_power_factor_per_cm3": {"300 K": 1e+20, "600 K": 5e+20, "900 K": 9e+20}, "seebeck_coefficient_at_that_power_factor_microvolt_per_K": {"300 K": 136, "600 K": 131, "900 K": 136}, "gap_of_these_bands_eV": 2.1}, "ground_state": {"method": "r²SCAN", "program": "dft", "energy_above_hull_meV_per_atom": 42, "magnetic_order": "none"}, "notes_on_the_results": {"notes": ["The bands have a gap of 2.10 eV, against a gap of 2.10 eV without spin–orbit coupling.", "Within 0.3 eV of their top, the valence bands have maxima at Γ (one valley)."], "on_the_method": {"known_error": "In our only tests with gaps over 1 eV in r²SCAN, on three oxides and TiCoSb, whose gaps reach 2.2 eV, it fell short of all 14 measured coefficients, typically by a third."}}, "run_times": {"this_property": ["r²SCAN+SOC single point with band energies, 3 runs (12 atoms, 72 k-points): from 8 s (bands at 64 k-points) to 9 s (bands at 31 k-points) on 16 vCPUs (AMD EPYC), summing to 25 s.", "BoltzTraP2, band interpolation and Boltzmann transport (12 atoms, 6 bands, 122 irreducible k-points): 9 s on 4 vCPUs (AMD EPYC).", "BoltzTraP2, band interpolation and search for valleys (12 atoms, 6 bands, 122 irreducible k-points): 4 s on 4 vCPUs (AMD EPYC).", "Together these used 7.5 vCPU-minutes."]}}